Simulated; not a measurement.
{"formula": "CoMnCrO4", "space_group": "P4_122", "property": "relaxed structure and formation energy", "method": {"name": "r²SCAN+U (U = 2.3 eV on Co, 1.7 eV on Mn and 1 eV on Cr)", "program": "dft", "known_error": "On oxides and halides with a U in our tests, it missed measured formation enthalpies by 0.03 eV per atom and volumes by 1% on average. Its competing phases and elements may have used any of our builds. Put on one zero, their energies agreed within 0.13 meV per atom in nine of ten, but about one magnetic run in fifty ended in another state."}, "notes": ["A learned potential took the relaxation's first steps, and DFT finished it. No distortion of lower symmetry was looked for, except any that an order of spins or orbitals brings, so the crystal may be unstable against one.", "The hull is built from a list of measured and predicted phases of these elements, in the same method. Most of those were relaxed by a learned potential and then loosely by DFT, which in a few left the potential's cell as it was.", "The energies of the metals with a U, and of O₂, F₂ and Cl₂, each have a shift that is fitted to measured formation enthalpies.", "A label such as O1 counts that element's sites, in the structure's order.", "The formation energy is relative to Co's fitted energy, Mn's fitted energy, Cr's fitted energy and O₂'s fitted energy.", "In our tests on oxides, the gap in r²SCAN with a U missed measured ones by 0.5 eV on average, and was about as often too wide as too narrow.", "r²SCAN+U can choose the wrong magnetic order, or give one to a crystal that really has none."], "caution": "Some of these results are doubtful; see the notes after them.", "values": {"formation_energy_eV_per_atom": -1.966, "energy_above_hull_meV_per_atom": 18, "band_gap_eV": 0.3, "gap_is_direct": false, "least_direct_gap_eV": 0.55, "density_g_per_cm3": 5.16, "volume_Å3_per_atom": 10.58, "magnetic_order": "ferrimagnetic", "kind_of_order_is_decided_in_this_method": true, "net_moment_μB_per_formula_unit": 4.0, "dimensions_of_bonding": 3, "is_polar": false, "nearest_neighbours_Å": {"Mn–O": 1.94, "Co–O": 1.96, "Cr–O": 1.96}, "neighbours": {"Co": "4 O (2 at 1.96 and 2 at 2.01 Å) [CoO₄ tetrahedron]", "Mn": "6 O (2 at 1.94, 2 at 1.97 and 2 at 2.17 Å) [MnO₆ octahedron, uneven bonds, angles 83 to 98°]", "Cr": "6 O (2 at 1.96, 2 at 2.00 and 2 at 2.03 Å) [CrO₆ octahedron, angles 84 to 98°]", "O1": "2 Mn at 1.94 and 2.17 Å, 1 Co at 1.96 Å and 1 Cr at 1.96 Å", "O2": "1 Mn at 1.97 Å, 2 Cr at 2.00 and 2.03 Å and 1 Co at 2.01 Å"}, "shortest_distances_of_other_pairs_Å": {"Mn–Cr": 2.92, "Cr–Cr": 2.99, "Mn–Mn": 3.01, "Co–Mn": 3.43, "Co–Cr": 3.44, "Co–Co": 3.62}, "lowest_mixture_of_other_formulas": [{"formula": "CoCr2O4", "space_group": "Fd-3m", "share_of_atoms": 0.5, "formation_energy_eV_per_atom": -2.13, "structure_is_from": "the Materials Project"}, {"formula": "CoMn2O4", "space_group": "I4_1/amd", "share_of_atoms": 0.5, "formation_energy_eV_per_atom": -1.839, "structure_is_from": "the Materials Project"}], "energy_above_that_mixture_meV_per_atom": 18}, "structure": {"cell": {"a": 5.831, "c": 8.71}, "sites": [["Co", "4c", 0.2479, 0.2479, 0.375], ["Mn", "4a", 0, 0.252, 0], ["Cr", "4b", 0.5, 0.2507, 0], ["O", "8d", 0.0291, 0.247, 0.7519], ["O", "8d", 0.2476, 0.4813, 0.9826]], "relaxed_in": "r²SCAN+U (U = 2.3 eV on Co, 1.7 eV on Mn and 1 eV on Cr)", "before_relaxation": {"source": "a calculated one from the Open Quantum Materials Database", "space_group": "P4_122", "cell": {"a": 5.859, "c": 8.646}, "sites": [["Co", "4c", 0.2489, 0.2489, 0.375], ["Mn", "4a", 0, 0.2502, 0], ["Cr", "4b", 0.5, 0.2496, 0], ["O", "8d", 0.0257, 0.2467, 0.7519], ["O", "8d", 0.2472, 0.4811, 0.9852]]}}, "notes_on_the_results": {"notes": ["Through its 4 O, Co shares corners with 6 Mn and 6 Cr. Through its 6 O, Mn shares edges with 2 Mn and 4 Cr, and corners with 6 Co. Through its 6 O, Cr shares edges with 4 Mn and 2 Cr, and corners with 6 Co.", "Another structure of this formula, one from the Materials Project in space group Imma, lies 57 meV per atom above the crystal.", "Occupations of the d shells' natural orbitals, out of 1 for each spin, with U = 2.3 eV on Co and 1 eV on Cr and 1.7 eV on Mn: Co, majority 1.00 × 2, 0.99 × 3 and minority 0.99, 0.98, 0.11, 0.10 × 2; Mn, majority 1.00 × 3, 0.98, 0.47 and minority 0.25, 0.16, 0.08, 0.07, 0.06; Cr, majority 0.98 × 3, 0.31, 0.30 and minority 0.25, 0.23, 0.09 × 3.", "The electrons with a U may settle in several states, and this is the lowest that a search found in this cell.", "The band gap is indirect, from a point near k = (0.29, 0, 0) to M. Both edges of the gap belong to the majority spin. The least direct gap within one spin lies at M. Here k is in the reciprocal axes of the conventional cell."]}, "run_times": {"relaxation_and_ground_state": ["The learned potential PET-OMat, first guess at the structure, which DFT may not use (28 atoms): 10 s on 4 vCPUs (AMD EPYC).", "r²SCAN+U single point, 9 runs (28 atoms, spin-polarised): from 20 s (36 k-points, light settings) to 43 s (36 k-points) on 4 vCPUs (AMD EPYC), summing to 5.3 min.", "r²SCAN+U single point, 54 runs (spin-polarised): from 14 s (28 atoms, 64 k-points, light settings) to 52 s (28 atoms, 256 k-points) on 16 vCPUs, summing to 22 min.", "r²SCAN+U search for the lowest filling of the orbitals, 2 runs (28 atoms, 8 k-points, spin-polarised, light settings): 26 s to 3.1 min each on 4 vCPUs (AMD EPYC).", "r²SCAN+U relaxation, 3 runs (28 atoms, 64 k-points, spin-polarised, 6 steps): 33 to 45 s each on 16 vCPUs (AMD EPYC), summing to 1.9 min.", "r²SCAN+U single point with band energies, 2 runs (28 atoms, 150 k-points, spin-polarised): 30 s (bands at 11 k-points) and 56 s (bands at 65 k-points) on 16 vCPUs (AMD EPYC).", "Together these used 7.5 vCPU-hours."]}}